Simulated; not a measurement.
{"material": "amorphous SiO₂/largely crystalline HfO₂ with an oxide layer of Li, at 10.9×10¹⁴ cations/cm²", "family": "thinner and thicker dipole layers between amorphous silica and largely crystalline hafnia", "design": {"dopant": "Li", "codopant": null, "share": 50, "cations": 12}, "added_cations_1e14_per_cm2": {"Li": 10.88}, "method": "Learned potentials made this structure. NEP89 quenched the two films, and PET-MAD relaxed them, and then, with every mass set to 25 u, melted the middle of the stack at 5000 K, held it at 3200 K for 4.5 ps, cooled it to 1400 K in 9 ps and then to 100 K, and relaxed it. r²SCAN at 500 eV (PAW, Γ point, dipole correction) then relaxed it for up to 12 steps, towards 0.12 eV/Å. Atoms tagged 0 stayed where the potentials put them, and those tagged 2 moved as one body. The undoped stacks' and crystalline oxides' values were calculated beforehand in the DFT code, with the same PAW files. A threshold shift is the vacuum step of a blank, which is the same stack with a layer of HfO₂, less this stack's. The blank's layer has as many cations as this one. What HSE06 adds to the blank is taken from a blank with eight. No cell was tested for whether bonds still join the silica to the hafnia.", "check_against_measurements": "At this dose the method failed its check. With La, Al and Y, mean shifts from the blank were 0.37 V off, where predicting no shift gives 0.29, though the three came out in the measured order. From the stack with no layer, which wasn't the check's zero, they were 0.20 V off. The measured values were interpolated or scaled from other doses, and the other elements and quantities are unchecked at this one. No measured shift was compared for Li.", "limits": "There is no silicon channel, gate metal or fixed charge, and the layer was put at the interface by hand. The potentials have no explicit long-range electrostatics. PET-MAD's energies favour large dipoles more than r²SCAN's do, so it probably exaggerates differences between layers. The slab's free faces can set its gap. The melt's height is fixed by an assumed volume for each oxide, which the added thickness mostly repeats.", "note": "This is one small glass. Its step scatters from glass to glass by 0.6 to 1.2 V, depending on the layer, so only the mean of many is a prediction. A state's shares are as the DFT code divides it among the atoms, and another division would give other shares.", "zero_of_the_shifts": "The blank only adds HfO₂ to HfO₂, which should shift nothing, yet its vacuum step lies 0.41 ± 0.05 V from that of the stack with no layer, for an unknown cause. So the zero of these shifts is unsure by about that much, and those from the blank were mostly more negative than the measured ones.", "threshold_shift_of_all_cells_V": {"mean": -1.073, "standard_error": 0.085, "cells": 125, "mean_from_the_stack_with_no_layer": -0.671}, "r2SCAN": {"vacuum_step_hafnia_less_silica_eV": -1.642, "slab_gap_eV": 3.185, "highest_filled_state_shares": {"O": 0.94, "Si": 0.04, "Hf": 0.0, "Li": 0.02}, "lowest_empty_state_shares": {"O": 0.44, "Si": 0.0, "Hf": 0.55, "Li": 0.01}, "threshold_shift_V": 0.545, "largest_force_left_eV_per_angstrom": 0.1, "dopants": {"Li": {"effective_coordination_number": 3.28, "oxygen_bond_angstrom": 1.967, "share_of_its_oxygens_on_Si": 0.52, "share_of_its_oxygens_on_Hf": 0.7}}, "Si_O_Si_bridges": 42, "oxygens_on_one_Si": 12, "O_O_bonds": 0}, "structure_from_the_learned_potentials": {"cell_angstrom": [10.5, 10.5, 28.0], "elements": "O O Si O Si Si Si O O O O Si O O O O O O O Si O Si O Si O Si Si O O Si O Si O O O O O Si O O Si O Si Si O O Si O O O O Si Si O O O Si O Si O O O O O O O O Si O Si Si O O O O O Hf O O Hf Hf Hf O O Hf O O O O O Hf O O Hf Hf Hf Hf O O O O O Hf O Hf O O O Hf O O O O O O O Hf Hf Hf Hf Hf O Hf Hf O O O O O O Hf O O Hf O O O Hf O O Hf O O O Li Li Li O Li O O Li O Li Li O O Li Li Li Li Li", "tags": "101011100100100101101010100100100100001110111010000001001110011101100010112121111111211222211212121111211221211222221111112121111111211112211111111111111111111111", "positions_angstrom": [[3.741, 1.207, 9.844], [4.858, 1.587, 7.535], [4.838, 6.6, 9.448], [4.294, 5.002, 6.613], [0.251, 4.024, 11.765], [4.406, 0.839, 11.296], [9.526, 9.396, 10.77], [9.667, 4.363, 6.018], [8.791, 8.791, 8.161], [1.121, 2.785, 12.377], [9.619, 6.216, 7.681], [8.195, 3.984, 6.639], [3.709, 5.566, 10.036], [8.882, 0.385, 5.067], [7.023, 5.058, 6.282], [9.799, 3.584, 10.533], [2.601, 3.229, 5.802], [3.189, 0.272, 12.167], [3.994, 4.087, 14.672], [2.325, 1.642, 5.903], [10.203, 8.046, 10.011], [7.65, 1.052, 5.912], [0.094, 9.864, 11.856], [9.894, 7.629, 8.418], [8.032, 8.948, 11.346], [5.708, 5.776, 6.87], [1.197, 8.036, 6.142], [7.159, 3.433, 10.591], [0.794, 8.129, 7.739], [0.125, 5.529, 6.587], [4.222, 9.818, 15.846], [8.999, 10.402, 8.167], [2.305, 1.253, 7.506], [3.3, 4.77, 18.232], [0.942, 1.291, 5.16], [7.701, 0.554, 7.464], [5.988, 5.991, 8.458], [3.509, 1.893, 8.413], [5.552, 10.13, 11.292], [5.529, 7.414, 10.59], [2.746, 5.946, 11.302], [0.524, 9.231, 5.289], [6.745, 9.497, 12.228], [6.59, 7.327, 14.273], [9.759, 4.726, 12.95], [8.339, 3.732, 8.235], [9.353, 5.941, 13.989], [3.242, 3.494, 8.422], [4.696, 9.592, 6.979], [5.389, 7.23, 6.209], [7.774, 2.646, 5.86], [4.857, 0.524, 6.277], [4.173, 8.086, 6.886], [1.623, 9.351, 13.96], [3.883, 7.493, 8.38], [3.593, 0.827, 5.294], [8.414, 4.228, 9.841], [10.162, 1.333, 14.147], [4.753, 5.043, 13.596], [1.544, 5.079, 7.247], [6.196, 0.616, 5.379], [7.679, 2.4, 13.001], [1.322, 5.167, 11.285], [8.401, 5.777, 10.075], [0.556, 6.672, 5.521], [5.197, 2.134, 11.853], [2.526, 7.543, 11.29], [10.387, 0.167, 5.646], [2.803, 8.039, 6.026], [2.924, 4.26, 7.017], [6.561, 3.026, 12.035], [10.269, 0.291, 7.257], [5.006, 2.821, 19.671], [8.479, 1.032, 20.116], [6.127, 4.564, 21.11], [2.994, 0.755, 18.424], [1.852, 6.31, 22.087], [5.174, 6.3, 19.603], [1.53, 9.868, 16.726], [9.679, 6.599, 18.858], [2.278, 6.635, 18.147], [8.324, 1.052, 14.573], [2.241, 2.915, 16.734], [8.623, 7.893, 20.105], [9.537, 1.061, 21.864], [7.683, 2.825, 15.6], [5.987, 4.683, 16.91], [6.126, 1.063, 21.117], [8.323, 2.811, 22.211], [3.182, 8.062, 22.048], [7.015, 6.316, 20.491], [0.504, 1.409, 18.87], [3.537, 5.498, 12.651], [1.852, 9.807, 22.09], [4.184, 8.065, 20.263], [7.016, 2.812, 20.492], [1.248, 3.244, 18.354], [8.321, 6.306, 22.207], [7.92, 6.626, 13.603], [6.004, 8.281, 13.063], [9.687, 9.902, 18.147], [0.879, 7.887, 18.944], [9.539, 4.562, 21.852], [3.768, 7.974, 18.185], [4.234, 3.794, 16.627], [3.178, 1.06, 22.038], [0.101, 2.804, 21.148], [2.516, 1.334, 14.484], [7.016, 9.814, 20.495], [8.706, 4.747, 20.081], [2.721, 6.326, 20.258], [8.321, 9.808, 22.217], [0.1, 6.309, 21.151], [0.1, 9.807, 21.16], [6.125, 8.063, 21.118], [0.812, 4.557, 22.924], [4.133, 4.584, 20.23], [4.03, 1.088, 20.153], [3.088, 0.796, 16.33], [7.968, 4.204, 16.962], [0.567, 8.55, 15.393], [7.722, 6.148, 18.357], [9.538, 8.062, 21.86], [8.238, 8.962, 16.899], [3.18, 4.563, 22.036], [9.313, 9.483, 15.217], [2.488, 2.982, 20.14], [2.538, 9.682, 20.262], [4.764, 1.957, 16.668], [7.431, 2.721, 18.456], [1.199, 0.758, 13.045], [4.992, 9.863, 19.788], [0.812, 1.062, 22.933], [9.046, 1.355, 18.165], [7.03, 9.385, 18.494], [1.888, 7.046, 16.249], [0.624, 5.259, 18.254], [1.851, 2.809, 22.085], [0.811, 8.056, 22.932], [7.93, 0.557, 16.602], [1.177, 9.97, 18.682], [6.852, 7.948, 15.74], [9.805, 3.157, 17.514], [9.655, 7.434, 16.994], [5.987, 6.433, 17.658], [8.312, 3.742, 14.044], [0.25, 5.839, 16.196], [9.072, 5.156, 15.418], [1.164, 8.229, 12.447], [5.354, 6.282, 14.459], [9.272, 0.156, 9.739], [4.332, 8.312, 11.634], [7.234, 10.408, 13.42], [2.51, 3.128, 13.868], [3.532, 8.188, 16.19], [5.993, 4.371, 12.819], [0.056, 6.982, 14.12], [7.349, 7.001, 10.785], [3.519, 10.034, 13.973], [5.112, 9.494, 17.728], [6.529, 1.776, 16.854], [2.076, 8.064, 9.5]]}, "structure_after_r2SCAN": {"cell_angstrom": [10.5, 10.5, 28.0], "elements": "O O Si O Si Si Si O O O O Si O O O O O O O Si O Si O Si O Si Si O O Si O Si O O O O O Si O O Si O Si Si O O Si O O O O Si Si O O O Si O Si O O O O O O O O Si O Si Si O O O O O Hf O O Hf Hf Hf O O Hf O O O O O Hf O O Hf Hf Hf Hf O O O O O Hf O Hf O O O Hf O O O O O O O Hf Hf Hf Hf Hf O Hf Hf O O O O O O Hf O O Hf O O O Hf O O Hf O O O Li Li Li O Li O O Li O Li Li O O Li Li Li Li Li", "tags": "101011100100100101101010100100100100001110111010000001001110011101100010112121111111211222211212121111211221211222221111112121111111211112211111111111111111111111", "positions_angstrom": [[3.749, 1.218, 9.833], [4.858, 1.587, 7.535], [4.857, 6.622, 9.445], [4.294, 5.002, 6.613], [0.281, 4.108, 11.69], [4.467, 0.889, 11.256], [9.568, 9.431, 10.749], [9.667, 4.363, 6.018], [8.791, 8.791, 8.161], [1.179, 2.879, 12.285], [9.619, 6.216, 7.681], [8.195, 3.984, 6.639], [3.755, 5.572, 10.041], [8.882, 0.385, 5.067], [7.023, 5.058, 6.282], [9.81, 3.639, 10.488], [2.601, 3.229, 5.802], [3.269, 0.296, 12.129], [4.053, 4.172, 14.599], [2.325, 1.642, 5.903], [10.239, 8.083, 10.0], [7.65, 1.052, 5.912], [0.139, 9.936, 11.816], [9.894, 7.629, 8.418], [8.075, 8.966, 11.303], [5.708, 5.776, 6.87], [1.197, 8.036, 6.142], [7.154, 3.519, 10.528], [0.794, 8.129, 7.739], [0.125, 5.529, 6.587], [4.33, 9.962, 15.715], [8.999, 10.402, 8.167], [2.305, 1.253, 7.506], [3.412, 4.939, 18.112], [0.942, 1.291, 5.16], [7.701, 0.554, 7.464], [5.988, 5.991, 8.458], [3.509, 1.893, 8.413], [5.638, 10.212, 11.204], [5.547, 7.465, 10.567], [2.758, 6.023, 11.252], [0.524, 9.231, 5.289], [6.808, 9.578, 12.163], [6.639, 7.424, 14.201], [9.803, 4.825, 12.871], [8.339, 3.732, 8.235], [9.413, 6.063, 13.889], [3.242, 3.494, 8.422], [4.696, 9.592, 6.979], [5.389, 7.23, 6.209], [7.774, 2.646, 5.86], [4.857, 0.524, 6.277], [4.173, 8.086, 6.886], [1.705, 9.457, 13.868], [3.883, 7.493, 8.38], [3.593, 0.827, 5.294], [8.428, 4.285, 9.804], [10.246, 1.462, 14.071], [4.764, 5.157, 13.524], [1.544, 5.079, 7.247], [6.196, 0.616, 5.379], [7.695, 2.527, 12.928], [1.332, 5.258, 11.198], [8.437, 5.841, 10.028], [0.556, 6.672, 5.521], [5.218, 2.206, 11.81], [2.559, 7.62, 11.191], [10.387, 0.167, 5.646], [2.803, 8.039, 6.026], [2.924, 4.26, 7.017], [6.561, 3.128, 11.97], [10.269, 0.291, 7.257], [5.101, 2.994, 19.533], [8.574, 1.191, 19.988], [6.218, 4.735, 20.975], [3.082, 0.905, 18.303], [1.944, 6.481, 21.952], [5.267, 6.474, 19.469], [1.637, 9.99, 16.606], [9.784, 6.754, 18.741], [2.38, 6.778, 18.019], [8.403, 1.185, 14.459], [2.338, 3.051, 16.64], [8.726, 8.064, 19.972], [9.629, 1.233, 21.73], [7.768, 2.964, 15.5], [6.082, 4.821, 16.798], [6.217, 1.235, 20.982], [8.415, 2.982, 22.077], [3.273, 8.233, 21.914], [7.106, 6.487, 20.357], [0.594, 1.547, 18.764], [3.503, 5.621, 12.644], [1.944, 9.979, 21.956], [4.276, 8.241, 20.135], [7.107, 2.984, 20.358], [1.321, 3.379, 18.237], [8.413, 6.477, 22.072], [7.961, 6.726, 13.511], [6.044, 8.404, 13.024], [9.795, 10.042, 18.009], [0.979, 8.031, 18.824], [9.631, 4.733, 21.717], [3.838, 8.151, 18.062], [4.336, 3.915, 16.546], [3.269, 1.231, 21.903], [0.192, 2.975, 21.014], [2.575, 1.454, 14.384], [7.107, 9.985, 20.36], [8.798, 4.899, 19.948], [2.814, 6.493, 20.133], [8.412, 9.979, 22.083], [0.191, 6.48, 21.016], [0.191, 9.979, 21.025], [6.216, 8.235, 20.984], [0.904, 4.728, 22.79], [4.23, 4.759, 20.103], [4.121, 1.258, 20.023], [3.188, 0.929, 16.215], [8.051, 4.333, 16.849], [0.652, 8.666, 15.289], [7.81, 6.331, 18.247], [9.629, 8.233, 21.726], [8.334, 9.09, 16.774], [3.271, 4.735, 21.902], [9.393, 9.594, 15.106], [2.581, 3.147, 20.01], [2.637, 9.849, 20.141], [4.866, 2.085, 16.57], [7.525, 2.862, 18.334], [1.267, 0.856, 12.959], [5.084, 10.034, 19.66], [0.904, 1.233, 22.799], [9.143, 1.483, 18.041], [7.137, 9.581, 18.369], [1.982, 7.166, 16.122], [0.719, 5.403, 18.152], [1.943, 2.98, 21.95], [0.902, 8.227, 22.797], [8.024, 0.688, 16.472], [1.276, 10.109, 18.558], [6.922, 8.025, 15.671], [9.895, 3.289, 17.394], [9.761, 7.577, 16.881], [6.098, 6.589, 17.494], [8.331, 3.886, 13.948], [0.346, 5.969, 16.075], [9.144, 5.3, 15.325], [1.221, 8.318, 12.372], [5.395, 6.386, 14.379], [9.284, 0.187, 9.725], [4.342, 8.426, 11.557], [7.337, 10.514, 13.312], [2.509, 3.26, 13.828], [3.593, 8.351, 16.076], [5.975, 4.489, 12.704], [0.117, 7.102, 14.004], [7.368, 7.056, 10.741], [3.61, 10.13, 13.895], [5.218, 9.64, 17.595], [6.627, 1.9, 16.741], [2.077, 8.109, 9.42]]}, "run_times": ["melt and quench of 2 cells with the learned potential PET-MAD, 64 runs (162 atoms): 2,382 to 5,534 s each on 4 vCPUs (AMD EPYC, Intel Xeon).", "r²SCAN relaxation, 125 runs (162 atoms): 84 to 815 s each on 16 vCPUs (AMD EPYC, Intel Xeon).", "HSE06 single point, 4 runs (162 atoms): 413 to 590 s each on 16 vCPUs (AMD EPYC)."]}